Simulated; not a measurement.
{"formula": "MgZn2Al3", "space_group": "Immm", "property": "plasma frequency and Fermi velocity", "method": {"name": "r²SCAN", "program": "The DFT code and BoltzTraP2 26.3.1", "known_error": "In our tests on 28 metals, its plasma frequencies missed the measured ones by 13% in the median and were mostly too high, most of all in the magnets Fe and FeSn, at 1.7 and 2.6 times the measured."}, "notes": ["BoltzTraP2 interpolated the bands from 1272 irreducible k-points. The sums over the Fermi surface are at 300 K, without spin–orbit coupling. The plasma frequency is Drude's, unscreened. All electrons are taken to have one mean free path λ, which isn't calculated. Correlations that make electrons heavier are left out."], "structure": {"cell": {"a": 4.076, "b": 8.168, "c": 12.36}, "sites": [["Mg", "4i", 0, 0, 0.371], ["Zn", "4g", 0, 0.3512, 0], ["Zn", "4j", 0.5, 0, 0.1943], ["Al", "4h", 0, 0.3356, 0.5], ["Al", "8l", 0, 0.2139, 0.1798]], "relaxed_in": "r²SCAN", "starting_structure": "a calculated one from the Alexandria database"}, "values": {"plasma_frequency_eV": 6.3, "rms_fermi_velocity_1e5_m_per_s": 9.43, "resistivity_times_mean_free_path_1e-16_ohm_m2": 12.3, "lowest_plasma_frequency_eV": 5.85, "highest_plasma_frequency_eV": 6.79, "resistivity_times_mean_free_path_along_best_axis_1e-16_ohm_m2": 10.9, "resistivity_times_mean_free_path_along_worst_axis_1e-16_ohm_m2": 13.9}, "ground_state": {"method": "r²SCAN", "program": "dft", "energy_above_hull_meV_per_atom": 78, "magnetic_order": "none"}, "notes_on_the_results": {"notes": ["The plasma frequency is 6.79 eV along a, 6.24 along b and 5.85 along c, with a root mean square of 6.30. On their own k-mesh, these sums have 0.29 states per eV and atom at the Fermi level.", "The resistivity times λ is 10.9 × 10⁻¹⁶ Ω m² along a, 12.5 along b and 13.9 along c, with a harmonic mean of 12.3."]}, "run_times": {"this_property": ["r²SCAN single point with band energies, 7 runs (12 atoms, 288 k-points): from 6 s (bands at 76 k-points) to 22 s (bands at 1,272 k-points) on 16 vCPUs (AMD EPYC), summing to 99 s.", "BoltzTraP2, band interpolation and Boltzmann transport, 4 runs (12 atoms, 8 bands): from 10 s (76 irreducible k-points) to 24 s (1,272 irreducible k-points) on 4 vCPUs (AMD EPYC), summing to 63 s.", "Together these used 31 vCPU-minutes."]}}